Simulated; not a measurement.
{"formula": "NaSr2IO6", "space_group": "P2_1/c", "property": "Bader charges", "method": {"name": "r²SCAN, with Bader's analysis of the density", "program": "our DFT code", "known_error": "In our tests on over 100 crystals, our DFT code's and VASP's mean charges of an element differed by 0.01 e in the median, and by about 0.3 e at most, in perchlorates, where our DFT code's match a calculation with all the electrons."}, "notes": ["A Bader charge is not an oxidation state: in a salt it's usually smaller, and in an alloy it also counts how the atoms share the space.", "Our own script averages the atoms' charges, and gives any maximum of the density on a bond between two like atoms of a non-metal or metalloid to those atoms.", "The values leave out spin–orbit coupling.", "The remaining notes are on the crystal's structure and ground state.", "The gap in r²SCAN is typically 20 to 30% too narrow, by our tests."], "structure": {"cell": {"a": 5.753, "b": 5.814, "c": 9.958, "beta": 125.25}, "sites": [["Na", "2a", 0, 0, 0], ["Sr", "4e", 0.2567, 0.0376, 0.7492], ["I", "2d", 0.5, 0, 0.5], ["O", "4e", 0.203, 0.0211, 0.2752], ["O", "4e", 0.274, 0.6891, 0.0348], ["O", "4e", 0.3568, 0.2386, 0.0413]], "relaxed_in": "r²SCAN", "starting_structure": "a calculated one from the Materials Project"}, "values": {"mean_charges_e": {"Na": 0.88, "Sr": 1.65, "I": 3.64, "O": -1.3}, "mean_basin_volumes_Å3": {"Na": 7.3, "Sr": 16.8, "I": 8.2, "O": 14.5}}, "ground_state": {"method": "r²SCAN", "program": "our DFT code", "energy_above_hull_meV_per_atom": 0, "magnetic_order": "none"}, "notes_on_the_results": {"notes": ["The remaining notes are on the crystal's structure and ground state.", "An estimate puts this formula's other structure higher. It rests on a stored DFT result in our DFT code's r²SCAN+rVV10, shifted by a fit to the scale of our DFT code's r²SCAN. Only the shift depends on a structure that a learned potential relaxed."]}, "run_times": {"this_property": ["Our DFT code, r²SCAN single point with Bader charges (20 atoms, 150 k-points): 11 s on 16 vCPUs (AMD EPYC)."]}}